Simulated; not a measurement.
{"formula": "Ba6MgZn", "space_group": "I4/mmm", "property": "relaxed structure and formation energy", "method": {"name": "r²SCAN", "program": "dft", "known_error": "On alloys and other crystals with few anions or none in our tests, it missed measured formation enthalpies by 0.05 eV per atom and volumes by 1.5% on average. Its competing phases and elements may have used any of our builds. Put on one zero, their energies agreed within 0.13 meV per atom in nine of ten, but about one magnetic run in fifty ended in another state."}, "notes": ["A learned potential took the relaxation's first steps, and DFT finished it. No distortion of lower symmetry was looked for, except any that an order of spins or orbitals brings, so the crystal may be unstable against one.", "The hull is built from a list of measured and predicted phases of these elements, in the same method. Most of those were relaxed by a learned potential and then loosely by DFT, which in a few left the potential's cell as it was.", "The states at the Fermi level are averaged over about 0.1 eV.", "A label such as Ba1 counts that element's sites, in the structure's order.", "The formation energy is relative to bcc Ba, hcp Mg and hcp Zn.", "Our list of phases has no other structure of this formula, so none was compared.", "r²SCAN can give a metal moments that are too large, or that the real one lacks, and can choose the wrong order."], "caution": "Some of these results are doubtful; see the notes after them.", "values": {"formation_energy_eV_per_atom": -0.051, "energy_above_hull_meV_per_atom": 23, "cohesive_energy_eV_per_atom": 1.98, "band_gap_eV": 0.0, "states_at_fermi_level_per_eV_per_atom": 0.87, "unenhanced_sommerfeld_coefficient_mJ_per_K2_per_mol_of_atoms": 2.04, "density_g_per_cm3": 3.65, "volume_Å3_per_atom": 52.01, "magnetic_order": "antiferromagnetic", "kind_of_order_is_decided_in_this_method": false, "net_moment_μB_per_formula_unit": 0.0, "dimensions_of_bonding": 3, "is_polar": false, "nearest_neighbours_Å": {"Ba–Mg": 3.65, "Ba–Zn": 3.65, "Ba–Ba": 3.99}, "neighbours": {"Ba1": "12 Ba (4 at 4.33, 4 at 4.62 and 4 at 4.77 Å)", "Ba2": "2 Mg at 3.65 Å, 2 Zn at 3.65 Å and 9 Ba at 3.99 to 4.77 Å", "Mg": "8 Ba at 3.65 Å [cube]", "Zn": "8 Ba at 3.65 Å [cube]"}, "lowest_mixture_of_other_formulas": [{"formula": "Ba", "share_of_atoms": 0.438}, {"formula": "Ba2Zn", "space_group": "I4/mmm", "share_of_atoms": 0.375, "formation_energy_eV_per_atom": -0.149, "structure_is_from": "the Materials Project"}, {"formula": "BaMg2", "space_group": "P6_3/mmc", "share_of_atoms": 0.188, "formation_energy_eV_per_atom": -0.097, "structure_is_from": "the Materials Project"}], "energy_above_that_mixture_meV_per_atom": 23}, "structure": {"cell": {"a": 6.12, "c": 22.217}, "sites": [["Ba", "4e", 0, 0, 0.2457], ["Ba", "8g", 0, 0.5, 0.0898], ["Mg", "2a", 0, 0, 0], ["Zn", "2b", 0, 0, 0.5]], "relaxed_in": "r²SCAN", "before_relaxation": {"source": "a calculated one from the Alexandria database", "space_group": "I4/mmm", "cell": {"a": 6.107, "c": 21.905}, "sites": [["Ba", "4e", 0, 0, 0.2481], ["Ba", "8g", 0, 0.5, 0.0914], ["Mg", "2a", 0, 0, 0], ["Zn", "2b", 0, 0, 0.5]]}}, "notes_on_the_results": {"notes": ["The relaxed crystal is itself among the listed phases, one from Alexandria.", "The magnetic order is undecided, since the orders that were compared may have ended in different structures or states.", "In its magnetic order, a distortion strains the crystal by up to 0.6%, which is averaged out in the structure that is given."]}, "run_times": {"relaxation_and_ground_state": ["The learned potential PET-MAD, first guess at the structure, which DFT may not use (8 atoms): 11 s on 4 vCPUs (AMD EPYC).", "r²SCAN single point, 5 runs: from 8 s (8 atoms, 72 k-points, light settings) to 37 s (16 atoms, 36 k-points, spin-polarised, light settings) on 4 vCPUs (AMD EPYC), summing to 2.2 min.", "r²SCAN single point, 6 runs (spin-polarised): from 19 s (8 atoms, 256 k-points, light settings) to 7.3 min (16 atoms, 128 k-points) on 16 vCPUs (AMD EPYC), summing to 15 min.", "r²SCAN relaxation, 5 runs (spin-polarised): from 38 s (8 atoms, 100 k-points, 5 steps) to 68 s (16 atoms, 75 k-points, 6 steps) on 16 vCPUs (AMD EPYC), summing to 4.2 min.", "r²SCAN single point with band energies (16 atoms, 128 k-points, bands at 82 k-points, spin-polarised): 7.5 min on 16 vCPUs (AMD EPYC).", "Together these used 7.3 vCPU-hours."]}}